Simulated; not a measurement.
{"material": "amorphous SrO on monolayer MoSe₂", "family": "amorphous insulators on monolayer channels", "design": {"channel": "MoSe2", "host": "Sr", "guest": null, "share": 0.4, "nitrogen": 0}, "what": "one periodic stack of partly crystallised SrO and monolayer MoSe₂, with two interfaces", "formula": "Mo12Sr60H8O64Se24", "method": "A stack is periodic, with one perfect trigonal prismatic sheet of 12 formula units between the two faces of a film of the insulator. The film was melted and quenched alone by the learned potential PET-MAD, with every mass set to 25 u, and four hydrogens on each face, which extra anions balance (two H₂O in an oxide). Restraints kept it within 21 Å, the anions apart, and each hydrogen on an anion near its face. That potential, with D3's dispersion, laid the sheet on the film and set the stack's height. Then r²SCAN+rVV10 relaxed its atoms for up to about eight steps at Γ, and r²SCAN at one other k-point lined up the sheet and the film's middle by the potentials at their atoms. The insulator's edges are medians over 6 cells of the glass alone, which PET-MAD quenched and r²SCAN relaxed. They are from PBE0 with 1/ε∞ of exact exchange, in one snapshot of PET-MAD's zero-point and 300 K vibrations. The sheet is cut from the 2H crystal, as r²SCAN+rVV10 relaxes that. Its edges are the free sheet's in HSE06, each moved as spin–orbit coupling moves r²SCAN's. The code is our DFT code, but for the crystal, the spin–orbit shifts and the glass's ε∞, which are VASP's.", "check_against_measurements": {"summary": "This method failed its check, against 20 barriers for holes by photoemission on MoS₂ and WS₂ of one or more layers. A change of insulator was 1.31 eV off (root mean square), where 0.5 was allowed and predicting no change gives 1.28. The values were 1.0 eV off, and the worst, one each of TiO₂ and ZnO, 2.5 eV. Three changes of channel on silica were 0.95 eV off, against 0.57. Six conduction edges by internal photoemission were from 0.4 eV too low to 1.4 eV too high. These figures are from before hydrogen was tethered to the anions in the melt. The channel's gap, which the barrier for electrons subtracts, is unchecked, as are the density, the permittivity and the bonds.", "properties": {}}, "caveats": ["The barriers rest on the dipoles of the film's faces, which the potential and the assumed amount of hydrogen set, and the standard errors leave that out. The potential feels no long-range field, and nothing keeps a film unpolarised. So a stack's barriers are for the film's middle, between faces whose own can differ by 2 eV. An insulator that is grown on a sheet may meet it quite differently, and its screening of the sheet's gap isn't included.", "A stack has a gap if r²SCAN gives it over 0.3 eV at its one k-point. The others are averaged in, and the mean is unsound if they are the majority.", "By our own rule, a cell is partly crystallised if its cations' strongest Bragg peak is over half a perfect crystal's. Glassy ones have 0.15 to 0.4 of it, and some lie between.", "The hybrid's gaps of these glasses can miss those of real films by about 2 eV either way. Silica's is 9.9 eV against a measured 8.9 (Afanas'ev and Stesmans, 2000).", "The quick quench leaves defects in some films, such as molecules of water, or silicon with under four anions."], "caution": "Some of these results are doubtful; see the notes after them.", "this_stack": {"electron_barrier_ev": 1.89, "hole_barrier_ev": 0.436, "r2scan_gap_at_one_k_point_ev": 0.835}, "mean_of_all_stacks": {"electron_barrier_ev": 2.133, "hole_barrier_ev": 0.194, "percent_with_a_gap": 53.333}, "partly_crystallised": true, "strongest_bragg_peak_of_the_cations": 0.951, "closest_pair_across_without_hydrogen": {"atoms": "Se–O", "angstrom": 2.6}, "hydrogens_on_no_anion": 0, "oxygens_with_two_or_more_hydrogens": 0, "quench_ps": 14.7, "structure_from_learned_potential": {"lattice_angstrom": [[11.46, 0.0, 0.0], [-5.73, 9.924, 0.0], [0.0, 0.0, 28.083]], "sites_fractional": [["Mo", 0.1595, 0.6835, 0.051], ["Se", 0.8262, 0.3503, 0.9925], ["Se", 0.8274, 0.3501, 0.1097], ["Mo", 0.3281, 0.0167, 0.0511], ["Se", 0.9928, 0.6811, 0.9906], ["Se", 0.9948, 0.685, 0.1094], ["Mo", 0.1614, 0.1829, 0.0499], ["Se", 0.8256, 0.8482, 0.9903], ["Se", 0.8269, 0.8523, 0.1075], ["Mo", 0.3278, 0.5184, 0.0513], ["Se", 0.9957, 0.1857, 0.9911], ["Se", 0.9946, 0.1828, 0.1078], ["Mo", 0.494, 0.8496, 0.0509], ["Se", 0.1612, 0.518, 0.9926], ["Se", 0.1601, 0.5172, 0.11], ["Mo", 0.4955, 0.3515, 0.0521], ["Se", 0.1617, 0.0158, 0.991], ["Se", 0.1588, 0.0142, 0.1079], ["Mo", 0.6594, 0.6834, 0.0503], ["Se", 0.3298, 0.3519, 0.9931], ["Se", 0.3258, 0.35, 0.11], ["Mo", 0.827, 0.0174, 0.0492], ["Se", 0.493, 0.6824, 0.9914], ["Se", 0.4946, 0.6842, 0.1103], ["Mo", 0.6596, 0.1823, 0.0516], ["Se", 0.3267, 0.85, 0.9924], ["Se", 0.3273, 0.8497, 0.1099], ["Mo", 0.8284, 0.5184, 0.0512], ["Se", 0.494, 0.1859, 0.9935], ["Se", 0.4937, 0.1834, 0.1108], ["Mo", 0.9929, 0.8481, 0.0494], ["Se", 0.661, 0.5169, 0.9921], ["Se", 0.6621, 0.5199, 0.1104], ["Mo", 0.9946, 0.351, 0.051], ["Se", 0.6589, 0.0166, 0.9917], ["Se", 0.662, 0.016, 0.1096], ["Sr", 0.7793, 0.5499, 0.713], ["O", 0.5654, 0.1108, 0.8922], ["Sr", 0.4374, 0.8602, 0.8798], ["O", 0.2646, 0.1589, 0.2144], ["O", 0.2959, 0.9044, 0.2828], ["O", 0.6289, 0.2491, 0.5877], ["O", 0.5914, 0.5071, 0.5197], ["Sr", 0.26, 0.1762, 0.6768], ["Sr", 0.1452, 0.2827, 0.7781], ["O", 0.6122, 0.543, 0.8889], ["Sr", 0.5567, 0.4371, 0.6073], ["O", 0.3264, 0.649, 0.3461], ["Sr", 0.0754, 0.8071, 0.6427], ["O", 0.0337, 0.398, 0.4164], ["Sr", 0.4427, 0.2118, 0.4003], ["Sr", 0.7031, 0.0652, 0.5727], ["Sr", 0.8136, 0.9531, 0.4701], ["Sr", 0.2213, 0.4354, 0.6082], ["O", 0.6805, 0.6652, 0.3482], ["O", 0.4058, 0.2192, 0.8641], ["O", 0.2946, 0.2465, 0.5889], ["Sr", 0.8878, 0.4367, 0.6071], ["O", 0.7381, 0.1366, 0.4854], ["O", 0.6171, 0.9059, 0.284], ["Sr", 0.6248, 0.9263, 0.7476], ["Sr", 0.147, 0.9519, 0.4698], ["O", 0.8874, 0.0957, 0.7623], ["O", 0.4725, 0.2842, 0.3122], ["Sr", 0.5942, 0.8374, 0.367], ["Sr", 0.2947, 0.581, 0.435], ["Sr", 0.9239, 0.1758, 0.6767], ["Sr", 0.3854, 0.7272, 0.2619], ["O", 0.0981, 0.5594, 0.2427], ["Sr", 0.518, 0.6939, 0.5384], ["Sr", 0.9983, 0.3244, 0.504], ["Sr", 0.7398, 0.8073, 0.6427], ["O", 0.0762, 0.4612, 0.7931], ["Sr", 0.1826, 0.0156, 0.8471], ["O", 0.7009, 0.3937, 0.4164], ["Sr", 0.0761, 0.4621, 0.3304], ["Sr", 0.3097, 0.9259, 0.7477], ["Sr", 0.1021, 0.5469, 0.7105], ["Sr", 0.0137, 0.03, 0.2028], ["Sr", 0.7064, 0.7344, 0.2625], ["O", 0.5178, 0.0283, 0.3815], ["O", 0.827, 0.2201, 0.8636], ["Sr", 0.0506, 0.7512, 0.2623], ["Sr", 0.4797, 0.9526, 0.4691], ["O", 0.1457, 0.6166, 0.6228], ["Sr", 0.5943, 0.1811, 0.675], ["O", 0.9246, 0.5069, 0.5192], ["O", 0.3723, 0.7356, 0.7243], ["Sr", 0.7069, 0.4053, 0.8834], ["O", 0.4737, 0.569, 0.2521], ["O", 0.1792, 0.3507, 0.6915], ["O", 0.1874, 0.0267, 0.3851], ["Sr", 0.4524, 0.5477, 0.7105], ["Sr", 0.678, 0.6738, 0.8205], ["O", 0.4792, 0.6166, 0.6228], ["O", 0.559, 0.1095, 0.7556], ["O", 0.902, 0.7852, 0.2058], ["O", 0.2997, 0.5898, 0.8866], ["O", 0.3304, 0.9885, 0.657], ["O", 0.667, 0.9886, 0.6568], ["Sr", 0.6653, 0.3239, 0.5035], ["Sr", 0.9599, 0.5805, 0.4332], ["O", 0.4066, 0.1363, 0.4857], ["Sr", 0.2547, 0.8349, 0.366], ["O", 0.9781, 0.9466, 0.2842], ["Sr", 0.4076, 0.8076, 0.6417], ["O", 0.1099, 0.8762, 0.5548], ["Sr", 0.9619, 0.9146, 0.7442], ["O", 0.8123, 0.6154, 0.6227], ["Sr", 0.8514, 0.6946, 0.5384], ["Sr", 0.1833, 0.6935, 0.5382], ["O", 0.142, 0.2834, 0.32], ["Sr", 0.2249, 0.107, 0.3012], ["O", 0.2559, 0.5047, 0.52], ["Sr", 0.9261, 0.8425, 0.3664], ["O", 0.1087, 0.2037, 0.8646], ["O", 0.9347, 0.8583, 0.8279], ["Sr", 0.7308, 0.4635, 0.3287], ["O", 0.8538, 0.3591, 0.6914], ["O", 0.9394, 0.5432, 0.8905], ["Sr", 0.7736, 0.212, 0.4001], ["Sr", 0.0531, 0.4278, 0.8834], ["O", 0.9999, 0.661, 0.3447], ["Sr", 0.4995, 0.3848, 0.2263], ["O", 0.0304, 0.7236, 0.7263], ["Sr", 0.3925, 0.4636, 0.3302], ["O", 0.9601, 0.2467, 0.5886], ["O", 0.8828, 0.1538, 0.2145], ["O", 0.5509, 0.7634, 0.4518], ["O", 0.2206, 0.7635, 0.4516], ["Sr", 0.5386, 0.077, 0.2973], ["Sr", 0.3189, 0.634, 0.805], ["Sr", 0.856, 0.3673, 0.2286], ["O", 0.2535, 0.8433, 0.8291], ["O", 0.7748, 0.876, 0.5547], ["O", 0.3921, 0.4609, 0.7926], ["Sr", 0.8815, 0.1012, 0.3007], ["O", 0.8453, 0.0261, 0.3851], ["Sr", 0.3835, 0.4297, 0.8817], ["Sr", 0.3691, 0.065, 0.5728], ["O", 0.2184, 0.0959, 0.7625], ["Sr", 0.844, 0.0159, 0.847], ["O", 0.6027, 0.845, 0.8288], ["Sr", 0.3329, 0.3243, 0.5042], ["O", 0.7364, 0.4808, 0.2436], ["O", 0.7331, 0.4563, 0.7945], ["Sr", 0.8123, 0.289, 0.78], ["Sr", 0.4856, 0.2894, 0.7799], ["Sr", 0.0044, 0.6728, 0.8216], ["O", 0.3714, 0.3982, 0.4179], ["O", 0.8892, 0.7668, 0.4518], ["Sr", 0.6284, 0.5806, 0.4338], ["O", 0.7024, 0.7234, 0.7261], ["Sr", 0.0367, 0.0657, 0.5734], ["O", 0.8162, 0.2866, 0.3111], ["O", 0.4432, 0.8779, 0.5538], ["O", 0.998, 0.9874, 0.6572], ["Sr", 0.1073, 0.2095, 0.4022], ["O", 0.0709, 0.1354, 0.4871], ["O", 0.5141, 0.3591, 0.6915], ["H", 0.2928, 0.1077, 0.1953], ["H", 0.1285, 0.5481, 0.2119], ["H", 0.869, 0.7172, 0.1815], ["H", 0.8114, 0.1043, 0.192], ["H", 0.4544, 0.1761, 0.8772], ["H", 0.5799, 0.1218, 0.9259], ["H", 0.734, 0.1759, 0.8759], ["H", 0.1012, 0.1941, 0.8987]]}, "structure_after_r2scan": {"lattice_angstrom": [[11.46, 0.0, 0.0], [-5.73, 9.924, 0.0], [0.0, 0.0, 28.083]], "sites_fractional": [["Mo", 0.1727, 0.7168, 0.0463], ["Se", 0.8415, 0.3858, 0.9883], ["Se", 0.843, 0.3869, 0.1066], ["Mo", 0.342, 0.0531, 0.0472], ["Se", 0.0051, 0.7135, 0.9853], ["Se", 0.009, 0.7188, 0.1056], ["Mo", 0.1752, 0.2181, 0.0471], ["Se", 0.841, 0.8848, 0.9867], ["Se", 0.841, 0.8846, 0.1044], ["Mo", 0.3408, 0.5539, 0.0474], ["Se", 0.0094, 0.2193, 0.9877], ["Se", 0.0097, 0.2188, 0.1062], ["Mo", 0.509, 0.8846, 0.0471], ["Se", 0.176, 0.553, 0.987], ["Se", 0.175, 0.5537, 0.1067], ["Mo", 0.5129, 0.3903, 0.048], ["Se", 0.1759, 0.0517, 0.9871], ["Se", 0.1732, 0.049, 0.1048], ["Mo", 0.6739, 0.7161, 0.0463], ["Se", 0.3432, 0.3873, 0.9896], ["Se", 0.3419, 0.3867, 0.1066], ["Mo", 0.8421, 0.0529, 0.0468], ["Se", 0.5068, 0.7169, 0.9868], ["Se", 0.5089, 0.7184, 0.1063], ["Mo", 0.6754, 0.2177, 0.0486], ["Se", 0.3411, 0.8859, 0.9882], ["Se", 0.3409, 0.8842, 0.1059], ["Mo", 0.8406, 0.5532, 0.0473], ["Se", 0.5105, 0.2229, 0.9896], ["Se", 0.5085, 0.2196, 0.1073], ["Mo", 0.0082, 0.8827, 0.0457], ["Se", 0.6742, 0.5527, 0.9854], ["Se", 0.6766, 0.5549, 0.1074], ["Mo", 0.0102, 0.3867, 0.0474], ["Se", 0.6761, 0.0523, 0.9884], ["Se", 0.6752, 0.05, 0.1068], ["Sr", 0.776, 0.5397, 0.7137], ["O", 0.5543, 0.1005, 0.8918], ["Sr", 0.4357, 0.8534, 0.8793], ["O", 0.2599, 0.1482, 0.2142], ["O", 0.2937, 0.8971, 0.2832], ["O", 0.6259, 0.2405, 0.5886], ["O", 0.5884, 0.4985, 0.5206], ["Sr", 0.2558, 0.1647, 0.6768], ["Sr", 0.1417, 0.272, 0.7777], ["O", 0.6078, 0.53, 0.896], ["Sr", 0.5534, 0.4268, 0.608], ["O", 0.324, 0.6427, 0.3472], ["Sr", 0.0716, 0.7962, 0.6432], ["O", 0.0297, 0.3893, 0.4172], ["Sr", 0.4401, 0.205, 0.4014], ["Sr", 0.6996, 0.055, 0.5733], ["Sr", 0.8108, 0.9443, 0.4711], ["Sr", 0.2179, 0.4253, 0.6089], ["O", 0.6761, 0.6576, 0.3483], ["O", 0.4038, 0.2131, 0.8637], ["O", 0.2915, 0.2379, 0.5902], ["Sr", 0.8841, 0.4265, 0.6078], ["O", 0.7346, 0.1278, 0.4861], ["O", 0.6145, 0.8995, 0.2845], ["Sr", 0.6212, 0.9134, 0.7476], ["Sr", 0.1439, 0.9434, 0.4708], ["O", 0.8837, 0.0882, 0.764], ["O", 0.469, 0.279, 0.3123], ["Sr", 0.5912, 0.8314, 0.3684], ["Sr", 0.2921, 0.5737, 0.4363], ["Sr", 0.9201, 0.1644, 0.6767], ["Sr", 0.3807, 0.721, 0.2643], ["O", 0.0936, 0.5513, 0.2441], ["Sr", 0.515, 0.6845, 0.5392], ["Sr", 0.995, 0.3155, 0.5051], ["Sr", 0.7364, 0.7965, 0.6433], ["O", 0.0722, 0.4539, 0.7959], ["Sr", 0.1803, 0.0069, 0.8465], ["O", 0.6975, 0.3856, 0.4163], ["Sr", 0.0729, 0.4565, 0.3321], ["Sr", 0.305, 0.9132, 0.7473], ["Sr", 0.0991, 0.5365, 0.711], ["Sr", 0.0074, 0.0176, 0.2027], ["Sr", 0.7014, 0.7333, 0.264], ["O", 0.5142, 0.0199, 0.3818], ["O", 0.8208, 0.2134, 0.8652], ["Sr", 0.0496, 0.7461, 0.263], ["Sr", 0.4768, 0.9444, 0.4702], ["O", 0.142, 0.608, 0.6244], ["Sr", 0.5902, 0.1683, 0.6749], ["O", 0.9207, 0.4984, 0.5201], ["O", 0.3681, 0.7244, 0.7262], ["Sr", 0.702, 0.3876, 0.8827], ["O", 0.4712, 0.5635, 0.2532], ["O", 0.1765, 0.3436, 0.6934], ["O", 0.1837, 0.0181, 0.3854], ["Sr", 0.4491, 0.5378, 0.711], ["Sr", 0.6752, 0.6623, 0.8222], ["O", 0.4767, 0.6083, 0.6242], ["O", 0.5563, 0.0999, 0.7565], ["O", 0.8927, 0.7727, 0.2044], ["O", 0.2961, 0.578, 0.8893], ["O", 0.3273, 0.9792, 0.6584], ["O", 0.6635, 0.9791, 0.6584], ["Sr", 0.6623, 0.3152, 0.5043], ["Sr", 0.9565, 0.5727, 0.4342], ["O", 0.4032, 0.1279, 0.4863], ["Sr", 0.2525, 0.8291, 0.3672], ["O", 0.9767, 0.9399, 0.284], ["Sr", 0.4037, 0.796, 0.6422], ["O", 0.1064, 0.8674, 0.556], ["Sr", 0.9578, 0.9022, 0.7446], ["O", 0.8094, 0.6075, 0.6247], ["Sr", 0.848, 0.685, 0.5393], ["Sr", 0.1799, 0.6841, 0.5391], ["O", 0.1379, 0.2749, 0.3212], ["Sr", 0.2211, 0.102, 0.3025], ["O", 0.2525, 0.4961, 0.5211], ["Sr", 0.923, 0.8347, 0.3674], ["O", 0.1067, 0.197, 0.8655], ["O", 0.9304, 0.8476, 0.8291], ["Sr", 0.728, 0.4565, 0.3284], ["O", 0.8501, 0.3504, 0.6932], ["O", 0.9361, 0.5339, 0.8959], ["Sr", 0.7713, 0.2051, 0.4013], ["Sr", 0.048, 0.4137, 0.8833], ["O", 0.9963, 0.6533, 0.3444], ["Sr", 0.4932, 0.3763, 0.2279], ["O", 0.0273, 0.7148, 0.7286], ["Sr", 0.3908, 0.458, 0.3316], ["O", 0.9567, 0.2381, 0.59], ["O", 0.8715, 0.1343, 0.2142], ["O", 0.5476, 0.7551, 0.4526], ["O", 0.2165, 0.755, 0.4523], ["Sr", 0.5368, 0.0718, 0.2983], ["Sr", 0.3154, 0.625, 0.8062], ["Sr", 0.8547, 0.3557, 0.229], ["O", 0.2497, 0.8301, 0.8297], ["O", 0.7716, 0.8671, 0.556], ["O", 0.3915, 0.4546, 0.7941], ["Sr", 0.8844, 0.0974, 0.3029], ["O", 0.8426, 0.0168, 0.3856], ["Sr", 0.377, 0.4136, 0.8795], ["Sr", 0.3658, 0.0548, 0.5733], ["O", 0.2159, 0.087, 0.7637], ["Sr", 0.8422, 0.0082, 0.8468], ["O", 0.5997, 0.8333, 0.8302], ["Sr", 0.3302, 0.3156, 0.5053], ["O", 0.7291, 0.4624, 0.2416], ["O", 0.7312, 0.4502, 0.7982], ["Sr", 0.8072, 0.2752, 0.7793], ["Sr", 0.4813, 0.2754, 0.7787], ["Sr", 0.0005, 0.6603, 0.8225], ["O", 0.3675, 0.3891, 0.4185], ["O", 0.8855, 0.758, 0.4523], ["Sr", 0.6258, 0.5727, 0.4346], ["O", 0.7002, 0.7154, 0.7289], ["Sr", 0.0332, 0.0552, 0.5741], ["O", 0.8142, 0.2788, 0.3114], ["O", 0.4397, 0.8691, 0.5549], ["O", 0.9951, 0.9793, 0.6588], ["Sr", 0.1059, 0.203, 0.404], ["O", 0.0674, 0.1264, 0.4881], ["O", 0.512, 0.3501, 0.6929], ["H", 0.2909, 0.0915, 0.2003], ["H", 0.1304, 0.5353, 0.2155], ["H", 0.8493, 0.6895, 0.1867], ["H", 0.7815, 0.0687, 0.2042], ["H", 0.449, 0.1644, 0.875], ["H", 0.5513, 0.1138, 0.9255], ["H", 0.7278, 0.164, 0.877], ["H", 0.0981, 0.1826, 0.8996]]}, "definitions": "The barrier for holes is the channel's valence edge less the insulator's, and that for electrons is the insulator's conduction edge less the channel's. By our own rule, the glass's valence edge passes over one filled level for every 20 anions, which in oxides usually puts it 0.2 to 0.7 eV under the highest, and with nitrogen can put it further. Its conduction edge passes over up to as many empty levels that are spread over fewer than ten atoms.", "notes_on_the_results": {"caveats": ["Half or more of this design's stacks partly crystallised, so its mean barriers aren't those of a wholly amorphous insulator."]}, "run_times": ["r²SCAN and HSE06 on the channel in our DFT code, 2 runs (3 to 12 atoms): 10 to 58 s each on 16 vCPUs (AMD EPYC).", "melt, quench and vibrations of the glass with PET-MAD, 6 runs (100 atoms): 852 to 1,405 s each on 4 vCPUs (AMD EPYC, Intel Xeon).", "r²SCAN relaxation of the glass in our DFT code, 6 runs (100 atoms): 129 to 1,080 s each on 16 vCPUs (AMD EPYC, Intel Xeon).", "levels of the glass in our DFT code, once with HSE06 and twice with dielectric-dependent PBE0, 6 runs (100 atoms): 289 to 394 s each on 16 vCPUs (AMD EPYC, Intel Xeon).", "melt and quench of the film with PET-MAD, 16 runs (132 atoms): 1,066 to 2,037 s each on 4 vCPUs (AMD EPYC, Intel Xeon).", "relaxation of the sheet on the film with PET-MAD and D3, 16 runs (168 atoms): 141 to 569 s each on 4 vCPUs (AMD EPYC, Intel Xeon).", "r²SCAN+rVV10 relaxation of the stack in our DFT code, 15 runs (168 atoms): 93 to 195 s each on 16 vCPUs (AMD EPYC, Intel Xeon).", "r²SCAN+rVV10 relaxation of the stack in our DFT code, with no result as it stopped with an error, 2 runs: 279 to 289 s each on 16 vCPUs (AMD EPYC, Intel Xeon)."]}